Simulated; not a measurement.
{"formula": "LiSr2SiO4F", "space_group": "P2_1/m", "property": "effective masses", "method": {"name": "r²SCAN without spin–orbit coupling or phonons, as the bare bands' conductivity masses, averaged over each edge's carriers at 300 K", "program": "The DFT code and BoltzTraP2 26.3.1", "known_error": "In our tests against HSE06 with spin–orbit coupling, r²SCAN's mean masses were 8% off for the electrons of 12 semiconductors and 13% off for the holes of nine, which were mostly too light."}, "notes": ["A carrier's mass is the harmonic mean over directions.", "The distance to the next band is the least at one k-point, among the states within 0.1 eV of the edge.", "Coordinates of k are in the reciprocal axes of the conventional cell.", "The remaining notes are on the crystal's structure and ground state.", "The gap in r²SCAN is typically 20 to 30% too narrow, by our tests."], "values": {"electron_mass_mₑ": 0.49, "electron_masses_by_direction_mₑ": {"along b": 0.45, "at 3° from the normal to the bc plane": 0.5, "at 3° from c": 0.54}, "electron_density_of_states_mass_mₑ": 0.49, "effective_density_of_conduction_states_at_300_K_per_cm3": 8.5e+18, "conduction_bottom_at": "Γ", "distance_to_the_next_conduction_band_eV": 0.7, "hole_mass_mₑ": 2.4, "hole_masses_by_direction_mₑ": {"along b": 1.1, "along [101]": 3.1, "at 3° from [10−1]": 44}, "hole_density_of_states_mass_mₑ": 4.9, "effective_density_of_valence_states_at_300_K_per_cm3": 2.7e+20, "valence_top_at": "zone-boundary point k = (0.5, 0, 0)", "distance_to_the_next_valence_band_eV": 0.05}, "structure": {"cell": {"a": 6.547, "b": 5.402, "c": 6.936, "beta": 112.52}, "sites": [["Li", "2e", 0.148, 0.25, 0.8813], ["Sr", "2e", 0.1601, 0.25, 0.3732], ["Sr", "2e", 0.6355, 0.25, 0.8996], ["Si", "2e", 0.6546, 0.25, 0.3347], ["O", "2e", 0.4032, 0.25, 0.1563], ["O", "2e", 0.6601, 0.25, 0.5693], ["O", "4f", 0.2233, 0.5069, 0.7115], ["F", "2a", 0, 0, 0]], "relaxed_in": "r²SCAN", "starting_structure": "a calculated one from the Materials Project"}, "ground_state": {"method": "r²SCAN", "program": "dft", "energy_above_hull_meV_per_atom": 5, "magnetic_order": "none"}, "run_times": {"this_property": ["r²SCAN single point with band energies, 5 runs (18 atoms, 48 k-points): from 8 s (bands at 75 k-points) to 21 s (bands at 292 k-points) on 16 vCPUs (AMD EPYC), summing to 68 s.", "r²SCAN single point with band energies, 2 runs (18 atoms, 48 k-points): 10 s (bands at 5 k-points) and 11 s (bands at 1 k-point) on 4 vCPUs (AMD EPYC).", "BoltzTraP2, band interpolation and Boltzmann transport (18 atoms, 6 bands, 593 irreducible k-points): 30 s on 4 vCPUs (AMD EPYC).", "Together these used 22 vCPU-minutes."]}}